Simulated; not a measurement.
{"material": "amorphous SiO₂/largely crystalline HfO₂ with an oxide layer of 75% Gd and 25% Mg", "family": "dipole layers between amorphous silica and largely crystalline hafnia", "design": {"dopant": "Gd", "codopant": "Mg", "share": 25}, "added_cations_1e14_per_cm2": {"Gd": 5.44, "Mg": 1.81}, "method": "Learned potentials made this structure. NEP89 quenched the two films, and PET-MAD relaxed them, and then, with every mass set to 25 u, melted the middle of the stack at 5000 K, held it at 3200 K for 4.5 ps, cooled it to 1400 K in 9 ps and then to 100 K, and relaxed it. r²SCAN in VASP at 420 eV (PAW, Γ point, dipole correction) then relaxed it for up to 12 steps, towards 0.12 eV/Å. Atoms tagged 0 stayed where the potentials put them, and those tagged 2 moved as one body. A threshold shift is the vacuum step of a blank, which is the same stack with a layer of HfO₂, less this stack's. The learned potential is poor for open 4f shells, so it melted Y in place of Gd, and only the DFT relaxation tells the two apart. There Gd is trivalent, with its 4f electrons held in the core, so their levels are left out of the gap. Our DFT code has no PAW file of Eu, Gd or Yb with 4f in the core, so VASP calculated these cells. The undoped ones are our DFT code's.", "check_against_measurements": "This method missed its check: for six elements, differences between mean shifts were 0.32 V off, where 0.25 was allowed and predicting no change gives 0.44. That supports a large change's direction, and not its size. The other quantities are unchecked. Measured with Gd alone, in other stacks: about −0.35 V from a cap of unknown dose, though +0.11 V without the gate's silicon overlayer (Caraveo-Frescas et al., Applied Physics Letters, 2012).", "limits": "There is no silicon channel, gate metal or fixed charge, and the layer was put at the interface by hand. The potentials have no explicit long-range electrostatics. PET-MAD's energies favour large dipoles more than r²SCAN's do, so it probably exaggerates differences between layers. The slab's free faces can set its gap. The melt's height is fixed by an assumed volume for each oxide, which the added thickness mostly repeats.", "note": "This is one small glass. Its step scatters from glass to glass by 0.6 to 1.2 V, depending on the layer, so only the mean of many is a prediction. A state's shares are of its weight inside VASP's PAW spheres, and another division would give other shares.", "zero_of_the_shifts": "The blank only adds HfO₂ to HfO₂, which should shift nothing, yet its vacuum step lies 0.26 ± 0.05 V from that of the stack with no layer, for an unknown cause. So the zero of these shifts is unsure by about that much, and those from the blank were mostly more negative than the measured ones.", "threshold_shift_of_all_cells_V": {"mean": -0.456, "standard_error": 0.075, "cells": 126, "mean_from_the_stack_with_no_layer": -0.186}, "r2SCAN": {"vacuum_step_hafnia_less_silica_eV": -0.403, "slab_gap_eV": 4.35, "highest_filled_state_shares": {"O": 0.94, "Si": 0.0, "Hf": 0.05, "Mg": 0.0, "Gd": 0.01}, "lowest_empty_state_shares": {"O": 0.38, "Si": 0.15, "Hf": 0.05, "Mg": 0.05, "Gd": 0.37}, "threshold_shift_V": -1.185, "largest_force_left_eV_per_angstrom": 0.583, "dopants": {"Gd": {"effective_coordination_number": 4.83, "oxygen_bond_angstrom": 2.282, "share_of_its_oxygens_on_Si": 0.5, "share_of_its_oxygens_on_Hf": 0.54}, "Mg": {"effective_coordination_number": 4.06, "oxygen_bond_angstrom": 2.054, "share_of_its_oxygens_on_Si": 0.89, "share_of_its_oxygens_on_Hf": 0.22}}, "Si_O_Si_bridges": 41, "oxygens_on_one_Si": 14, "O_O_bonds": 0}, "structure_from_the_learned_potentials": {"cell_angstrom": [10.5, 10.5, 29.0], "elements": "O Si O O Si O O O O O O O Si Si O O Si Si O O Si O O O O O O Si Si O Si Si O Si Si Si O Si O O O Si Si O O O O O Si Si O O Si Si O O O O O O Si O O O O Si O O O O Si O O O O Hf O O Hf O O O O O O O Hf O O O O O O Hf O O O O Hf O O O Hf Hf O O Hf Hf O O O O O O O O Hf O Hf O Hf Hf O Hf O Hf O Hf O Hf Hf O Hf O O Hf O Hf Hf O O Hf O Hf O O Mg Mg O O O O O Gd O O Gd O Gd Gd Gd O Gd", "tags": "1110101000100111000001001001111110110001010111110001001000010100101100101222221122111122212121221122121111222111111212221222212121112121222112111111111111111111111", "positions_angstrom": [[2.033, 7.844, 10.071], [1.45, 10.315, 13.406], [10.368, 1.162, 10.428], [10.174, 3.996, 5.253], [4.588, 2.743, 11.921], [6.128, 1.006, 5.731], [5.716, 1.077, 10.233], [4.032, 7.667, 8.354], [0.287, 7.834, 7.569], [8.171, 8.088, 7.919], [8.917, 6.043, 18.116], [9.475, 1.37, 5.644], [5.433, 10.312, 6.625], [3.505, 4.525, 9.63], [9.793, 8.912, 9.944], [8.64, 10.389, 11.834], [9.619, 8.668, 8.319], [2.504, 10.096, 6.887], [2.319, 4.42, 5.632], [2.261, 8.677, 6.085], [0.765, 8.012, 6.025], [7.236, 6.986, 10.096], [1.303, 0.606, 6.514], [10.314, 9.224, 5.414], [8.697, 2.793, 11.792], [5.412, 8.695, 6.308], [7.575, 3.194, 5.555], [4.407, 4.618, 14.436], [5.101, 10.468, 11.245], [4.781, 5.423, 9.946], [7.579, 9.658, 12.859], [9.254, 2.365, 10.334], [9.943, 3.775, 9.8], [4.936, 7.294, 7.05], [7.516, 3.67, 12.525], [1.914, 6.588, 11.124], [6.409, 2.52, 7.857], [6.594, 1.3, 8.919], [6.242, 6.45, 7.497], [2.123, 5.241, 10.179], [8.523, 5.543, 8.477], [10.009, 10.185, 11.003], [10.264, 0.127, 6.298], [8.077, 1.626, 9.478], [0.404, 6.696, 11.842], [0.324, 9.923, 14.556], [7.231, 0.044, 14.144], [6.158, 9.47, 11.989], [9.132, 2.937, 5.962], [0.816, 5.0, 5.885], [6.099, 10.469, 8.108], [4.126, 9.418, 10.492], [6.217, 2.586, 6.232], [9.75, 4.507, 8.351], [4.262, 3.312, 13.432], [9.269, 3.171, 7.566], [0.504, 5.069, 7.483], [4.152, 6.164, 6.174], [0.719, 6.55, 5.321], [3.176, 6.739, 12.128], [3.755, 4.588, 6.404], [5.162, 5.905, 13.787], [2.544, 9.824, 8.479], [3.454, 4.271, 7.968], [0.721, 9.741, 12.014], [7.463, 6.754, 8.49], [6.074, 3.429, 11.699], [7.377, 3.135, 14.031], [3.888, 0.28, 6.484], [4.923, 3.544, 5.906], [3.213, 8.658, 9.371], [9.679, 10.195, 7.761], [1.674, 1.39, 13.582], [2.691, 2.358, 21.727], [10.465, 2.35, 21.922], [4.095, 7.6, 22.217], [2.723, 0.601, 23.678], [7.975, 0.602, 23.678], [7.781, 2.308, 19.483], [4.488, 1.112, 12.261], [10.459, 5.846, 21.926], [7.969, 4.101, 23.692], [1.07, 9.178, 17.97], [6.514, 7.595, 19.864], [1.001, 1.049, 16.733], [0.385, 6.942, 15.53], [9.342, 4.097, 22.217], [2.719, 4.098, 23.687], [0.284, 0.595, 23.736], [6.536, 3.948, 19.398], [2.682, 5.844, 21.73], [3.853, 0.561, 20.042], [7.932, 5.844, 21.732], [5.072, 4.07, 17.921], [7.942, 2.36, 21.731], [10.466, 9.345, 21.918], [1.336, 0.71, 19.588], [9.209, 2.185, 17.967], [1.433, 2.349, 23.309], [7.972, 7.598, 23.682], [9.038, 7.653, 20.124], [5.53, 7.604, 23.747], [2.431, 5.751, 19.613], [5.049, 0.592, 18.162], [9.095, 0.578, 20.055], [8.968, 4.091, 20.043], [4.095, 4.101, 22.216], [6.684, 2.352, 23.314], [5.211, 9.349, 21.925], [1.352, 3.919, 19.495], [3.827, 2.396, 18.12], [6.098, 5.938, 17.981], [3.814, 7.508, 19.986], [3.524, 5.578, 17.872], [6.571, 0.678, 19.678], [0.28, 7.598, 23.742], [5.097, 7.634, 18.401], [5.535, 0.601, 23.739], [9.347, 7.596, 22.214], [5.528, 4.101, 23.746], [2.388, 9.33, 19.637], [4.101, 0.603, 22.213], [2.72, 7.598, 23.684], [6.679, 5.85, 23.317], [5.216, 2.353, 21.924], [2.628, 2.376, 19.687], [5.208, 5.852, 21.931], [7.627, 9.383, 19.602], [2.689, 9.348, 21.729], [7.571, 5.786, 19.569], [10.259, 7.622, 18.537], [1.269, 7.604, 19.968], [1.432, 9.345, 23.309], [6.21, 9.287, 18.037], [7.941, 9.348, 21.73], [10.327, 0.443, 18.271], [0.278, 4.096, 23.743], [9.352, 0.597, 22.212], [6.682, 9.35, 23.311], [9.039, 9.325, 18.108], [0.772, 4.047, 16.153], [1.428, 5.845, 23.313], [3.685, 9.321, 18.106], [1.919, 5.923, 16.202], [3.131, 7.585, 15.92], [3.679, 3.177, 10.634], [3.504, 7.287, 13.964], [8.802, 6.712, 11.394], [2.65, 9.274, 13.79], [7.759, 5.258, 12.231], [5.017, 3.969, 15.825], [3.856, 4.156, 20.077], [2.899, 5.185, 14.636], [10.196, 4.218, 18.091], [4.505, 0.463, 16.181], [1.028, 6.058, 18.08], [5.692, 6.201, 11.615], [6.354, 2.14, 17.476], [6.085, 1.727, 15.17], [10.362, 7.926, 13.775], [2.583, 9.716, 16.128], [8.294, 8.148, 12.97], [0.403, 2.197, 15.111]]}, "structure_after_r2SCAN": {"cell_angstrom": [10.5, 10.5, 29.0], "elements": "O Si O O Si O O O O O O O Si Si O O Si Si O O Si O O O O O O Si Si O Si Si O Si Si Si O Si O O O Si Si O O O O O Si Si O O Si Si O O O O O O Si O O O O Si O O O O Si O O O O Hf O O Hf O O O O O O O Hf O O O O O O Hf O O O O Hf O O O Hf Hf O O Hf Hf O O O O O O O O Hf O Hf O Hf Hf O Hf O Hf O Hf O Hf Hf O Hf O O Hf O Hf Hf O O Hf O Hf O O Mg Mg O O O O O Gd O O Gd O Gd Gd Gd O Gd", "tags": "1110101000100111000001001001111110110001010111110001001000010100101100101222221122111122212121221122121111222111111212221222212121112121222112111111111111111111111", "positions_angstrom": [[1.948, 7.707, 9.928], [1.421, 10.246, 13.171], [10.324, 1.147, 10.389], [10.174, 3.996, 5.253], [4.596, 2.562, 11.749], [6.128, 1.006, 5.731], [5.623, 0.98, 10.166], [4.032, 7.667, 8.354], [0.287, 7.834, 7.569], [8.171, 8.088, 7.919], [8.187, 5.757, 17.633], [9.475, 1.37, 5.644], [5.433, 10.312, 6.625], [3.545, 4.436, 9.621], [9.744, 8.892, 9.916], [8.687, 10.256, 11.9], [9.619, 8.668, 8.319], [2.504, 10.096, 6.887], [2.319, 4.42, 5.632], [2.261, 8.677, 6.085], [0.765, 8.012, 6.025], [7.225, 6.947, 10.082], [1.303, 0.606, 6.514], [10.314, 9.224, 5.414], [8.812, 2.748, 11.906], [5.412, 8.695, 6.308], [7.575, 3.194, 5.555], [4.159, 4.48, 14.235], [5.038, 10.35, 11.168], [4.794, 5.327, 10.081], [7.495, 9.496, 12.774], [9.248, 2.378, 10.382], [9.893, 3.798, 9.825], [4.936, 7.294, 7.05], [7.456, 3.487, 12.558], [1.848, 6.476, 11.017], [6.409, 2.52, 7.857], [6.594, 1.3, 8.919], [6.242, 6.45, 7.497], [2.142, 5.1, 10.166], [8.523, 5.543, 8.477], [9.982, 10.156, 10.93], [10.264, 0.127, 6.298], [8.018, 1.667, 9.575], [0.292, 6.522, 11.63], [0.157, 9.911, 14.221], [7.061, -0.138, 14.041], [6.136, 9.335, 11.812], [9.132, 2.937, 5.962], [0.816, 5.0, 5.885], [6.099, 10.469, 8.108], [4.02, 9.285, 10.514], [6.217, 2.586, 6.232], [9.75, 4.507, 8.351], [4.12, 3.282, 13.124], [9.269, 3.171, 7.566], [0.504, 5.069, 7.483], [4.152, 6.164, 6.174], [0.719, 6.55, 5.321], [3.054, 6.752, 12.066], [3.755, 4.588, 6.404], [4.989, 5.795, 13.75], [2.544, 9.824, 8.479], [3.454, 4.271, 7.968], [0.796, 9.665, 11.757], [7.463, 6.754, 8.49], [6.164, 2.998, 11.652], [7.352, 2.916, 14.055], [3.888, 0.28, 6.484], [4.923, 3.544, 5.906], [3.133, 8.595, 9.339], [9.679, 10.195, 7.761], [1.569, 1.322, 13.37], [1.932, 2.03, 21.252], [9.706, 2.022, 21.447], [3.336, 7.272, 21.742], [1.964, 0.273, 23.203], [7.216, 0.274, 23.204], [7.048, 1.996, 19.062], [4.416, 0.952, 12.214], [9.7, 5.519, 21.452], [7.21, 3.773, 23.218], [0.348, 8.893, 17.553], [5.785, 7.295, 19.372], [0.288, 0.92, 16.427], [0.395, 7.014, 15.185], [8.583, 3.769, 21.743], [1.96, 3.771, 23.213], [-0.475, 0.267, 23.262], [5.817, 3.678, 19.12], [1.924, 5.516, 21.255], [3.12, 0.312, 19.655], [7.173, 5.516, 21.257], [4.396, 3.716, 17.665], [7.183, 2.033, 21.257], [9.707, 9.017, 21.444], [0.594, 0.379, 19.18], [8.444, 1.844, 17.536], [0.674, 2.021, 22.835], [7.213, 7.27, 23.208], [8.295, 7.314, 19.657], [4.772, 7.276, 23.272], [1.676, 5.421, 19.171], [4.368, 0.295, 17.87], [8.386, 0.267, 19.6], [8.267, 3.762, 19.566], [3.336, 3.773, 21.742], [5.925, 2.025, 22.84], [4.453, 9.021, 21.451], [0.614, 3.592, 18.992], [3.122, 2.051, 17.704], [5.308, 5.608, 17.602], [3.03, 7.144, 19.412], [2.743, 5.045, 17.44], [5.871, 0.315, 19.302], [-0.478, 7.27, 23.267], [4.28, 7.357, 17.768], [4.776, 0.273, 23.265], [8.588, 7.268, 21.74], [4.769, 3.773, 23.271], [1.602, 9.004, 19.236], [3.342, 0.275, 21.739], [1.961, 7.27, 23.21], [5.92, 5.522, 22.843], [4.457, 2.026, 21.45], [1.867, 2.025, 19.222], [4.449, 5.524, 21.456], [6.877, 9.015, 19.134], [1.93, 9.02, 21.254], [6.818, 5.536, 19.112], [9.534, 7.311, 18.088], [0.491, 7.279, 19.533], [0.673, 9.017, 22.835], [5.472, 8.984, 17.573], [7.182, 9.02, 21.255], [9.577, 0.143, 17.857], [-0.481, 3.768, 23.269], [8.593, 0.269, 21.737], [5.923, 9.022, 22.837], [8.322, 8.997, 17.65], [0.217, 3.876, 15.595], [0.669, 5.517, 22.839], [2.981, 9.173, 17.828], [1.448, 5.482, 15.887], [3.115, 7.327, 15.968], [3.737, 2.988, 10.43], [3.321, 7.113, 13.981], [8.727, 6.34, 11.275], [2.477, 9.1, 13.654], [7.566, 5.083, 12.208], [4.622, 3.668, 15.569], [3.104, 3.817, 19.637], [2.653, 5.078, 14.367], [9.433, 3.89, 17.579], [3.992, 0.224, 15.852], [0.318, 5.764, 17.612], [5.601, 6.445, 11.667], [5.712, 1.89, 17.281], [5.67, 1.489, 15.001], [10.245, 7.887, 13.429], [2.006, 9.478, 15.892], [8.082, 7.946, 12.841], [-0.175, 1.921, 14.605]]}, "run_times": ["melt and quench of 2 cells with the learned potential PET-MAD, 64 runs (163 atoms): 2,871 to 4,697 s each on 4 vCPUs (AMD EPYC).", "r²SCAN relaxation in VASP, 126 runs (163 atoms): 988 to 4,144 s each on 16 vCPUs (AMD EPYC, Intel Xeon).", "HSE06 single point in VASP, 4 runs (163 atoms): 1,244 to 1,640 s each on 16 vCPUs (AMD EPYC, Intel Xeon)."]}